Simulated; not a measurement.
{"material": "amorphous SiO₂/largely crystalline HfO₂ with an oxide layer of 75% Ca and 25% Mg", "family": "dipole layers between amorphous silica and largely crystalline hafnia", "design": {"dopant": "Ca", "codopant": "Mg", "share": 25}, "added_cations_1e14_per_cm2": {"Ca": 5.44, "Mg": 1.81}, "method": "Learned potentials made this structure. NEP89 quenched the two films, and PET-MAD relaxed them, and then, with every mass set to 25 u, melted the middle of the stack at 5000 K, held it at 3200 K for 4.5 ps, cooled it to 1400 K in 9 ps and then to 100 K, and relaxed it. r²SCAN at 500 eV (PAW, Γ point, dipole correction) then relaxed it for up to 12 steps, towards 0.12 eV/Å. Atoms tagged 0 stayed where the potentials put them, and those tagged 2 moved as one body. The undoped stacks' and crystalline oxides' values were calculated beforehand in the DFT code, with the same PAW files. A threshold shift is the vacuum step of a blank, which is the same stack with a layer of HfO₂, less this stack's.", "check_against_measurements": "This method missed its check: for six elements, differences between mean shifts were 0.32 V off, where 0.25 was allowed and predicting no change gives 0.44. That supports a large change's direction, and not its size. The other quantities are unchecked. No measured shift was compared for Ca.", "limits": "There is no silicon channel, gate metal or fixed charge, and the layer was put at the interface by hand. The potentials have no explicit long-range electrostatics. PET-MAD's energies favour large dipoles more than r²SCAN's do, so it probably exaggerates differences between layers. The slab's free faces can set its gap. The melt's height is fixed by an assumed volume for each oxide, which the added thickness mostly repeats.", "note": "This is one small glass. Its step scatters from glass to glass by 0.6 to 1.2 V, depending on the layer, so only the mean of many is a prediction. A state's shares are as the DFT code divides it among the atoms, and another division would give other shares.", "zero_of_the_shifts": "The blank only adds HfO₂ to HfO₂, which should shift nothing, yet its vacuum step lies 0.26 ± 0.05 V from that of the stack with no layer, for an unknown cause. So the zero of these shifts is unsure by about that much, and those from the blank were mostly more negative than the measured ones.", "threshold_shift_of_all_cells_V": {"mean": -0.756, "standard_error": 0.079, "cells": 127, "mean_from_the_stack_with_no_layer": -0.495}, "r2SCAN": {"vacuum_step_hafnia_less_silica_eV": 0.478, "slab_gap_eV": 3.627, "highest_filled_state_shares": {"O": 0.95, "Si": 0.0, "Hf": 0.04, "Ca": 0.0, "Mg": 0.0}, "lowest_empty_state_shares": {"O": 0.68, "Si": 0.3, "Hf": 0.0, "Ca": 0.03, "Mg": 0.0}, "threshold_shift_V": -1.708, "largest_force_left_eV_per_angstrom": 0.11, "dopants": {"Ca": {"effective_coordination_number": 4.59, "oxygen_bond_angstrom": 2.338, "share_of_its_oxygens_on_Si": 0.5, "share_of_its_oxygens_on_Hf": 0.55}, "Mg": {"effective_coordination_number": 3.94, "oxygen_bond_angstrom": 1.959, "share_of_its_oxygens_on_Si": 0.29, "share_of_its_oxygens_on_Hf": 0.57}}, "Si_O_Si_bridges": 43, "oxygens_on_one_Si": 9, "O_O_bonds": 0}, "structure_from_the_learned_potentials": {"cell_angstrom": [10.5, 10.5, 29.0], "elements": "O Si O O Si Si O O O O O Si O Si O Si O O Si O O O O Si Si O Si O Si O Si O O O Si Si O O Si O O O Si O Si O Si Si Si O O O Si Si O O O Si O O O O O O O Si O O O O O O O O O Hf Hf O O O O O O O O Hf O O O O O O O Hf O O O O O O Hf Hf O O O O Hf O Hf Hf O O O Hf Hf O O O O Hf O O O Hf O Hf O O O Hf Hf Hf O Hf O Hf O Hf Hf Hf Hf O O Hf Ca O O Mg O Ca O O O Ca O Mg Ca Ca O Ca", "tags": "1000001100100110001011011011110010101011100100010011000011100010000010102122111222221221122212122111122111111221111212211121222222222211112211111111111111111111", "positions_angstrom": [[8.413, 9.196, 9.89], [5.124, 1.172, 6.469], [5.323, 3.706, 8.807], [8.865, 1.651, 6.172], [7.66, 2.62, 6.691], [10.136, 1.412, 7.142], [7.487, 1.594, 16.226], [5.449, 0.327, 12.588], [8.237, 4.099, 6.438], [4.528, 6.225, 8.813], [1.313, 1.815, 15.258], [8.641, 9.618, 8.299], [7.549, 8.554, 5.447], [6.406, 9.779, 13.417], [7.547, 0.287, 14.055], [0.167, 6.698, 8.833], [8.772, 8.165, 7.597], [3.753, 8.69, 9.274], [2.93, 10.03, 9.641], [9.89, 0.076, 8.02], [9.684, 4.22, 10.414], [8.218, 8.342, 16.674], [0.75, 8.021, 8.037], [1.386, 0.435, 14.293], [0.793, 0.95, 11.197], [2.434, 0.303, 8.333], [7.485, 8.169, 10.82], [8.022, 6.62, 10.999], [2.645, 3.422, 11.315], [3.22, 4.374, 10.166], [5.025, 7.752, 8.858], [9.002, 6.321, 5.628], [6.143, 1.848, 10.547], [10.246, 2.674, 8.171], [7.352, 1.858, 14.627], [6.013, 2.256, 9.004], [2.954, 0.163, 14.112], [3.163, 4.462, 7.41], [10.269, 2.856, 9.811], [2.002, 3.901, 12.657], [7.146, 8.798, 12.296], [3.552, 1.296, 6.089], [1.809, 5.321, 7.107], [3.896, 2.439, 11.814], [9.44, 5.14, 6.657], [1.423, 5.681, 8.66], [2.34, 0.419, 6.723], [9.416, 5.737, 11.255], [8.935, 7.883, 5.988], [7.305, 10.165, 7.574], [1.565, 10.162, 10.59], [9.498, 5.393, 12.793], [4.047, 4.688, 8.802], [1.264, 8.144, 6.488], [5.156, 1.198, 8.107], [0.493, 4.634, 6.387], [6.103, 8.004, 10.005], [4.915, 1.214, 11.404], [9.86, 1.431, 10.537], [9.471, 5.82, 8.134], [0.996, 1.225, 6.317], [10.416, 8.448, 5.584], [0.398, 9.809, 14.786], [2.024, 6.709, 6.241], [6.22, 2.295, 5.979], [6.49, 9.203, 6.526], [7.465, 2.416, 8.295], [5.609, 8.139, 7.382], [10.427, 6.764, 10.427], [2.268, 9.375, 6.2], [1.438, 2.475, 10.481], [5.518, 10.246, 5.792], [4.52, 5.104, 23.503], [3.212, 8.604, 19.52], [7.004, 10.353, 21.735], [8.479, 3.354, 23.122], [9.71, 6.865, 19.395], [7.38, 5.264, 16.163], [4.728, 4.932, 14.844], [1.754, 3.35, 21.736], [4.522, 8.602, 23.499], [7.001, 3.354, 21.74], [9.726, 3.362, 21.535], [4.522, 1.603, 23.5], [5.918, 2.557, 14.348], [5.889, 5.104, 22.03], [4.479, 10.355, 21.542], [5.645, 6.966, 17.795], [3.118, 5.169, 19.459], [1.754, 6.85, 21.738], [2.08, 1.598, 23.55], [9.774, 1.605, 23.488], [0.206, 1.617, 19.959], [0.641, 5.101, 22.021], [3.98, 1.748, 16.124], [7.334, 8.604, 23.551], [2.079, 5.098, 23.551], [8.455, 0.393, 18.329], [3.248, 1.621, 19.084], [5.691, 1.531, 19.866], [2.292, 1.717, 17.232], [0.644, 8.599, 22.019], [4.476, 6.856, 21.544], [5.664, 5.067, 19.831], [0.628, 8.569, 19.854], [9.355, 5.099, 18.072], [6.892, 1.576, 18.151], [5.743, 3.382, 17.867], [7.104, 8.467, 18.296], [0.644, 1.6, 22.018], [7.335, 1.602, 23.55], [7.741, 6.607, 19.092], [5.845, 10.237, 17.878], [9.959, 10.297, 19.433], [4.241, 3.513, 19.336], [2.08, 8.601, 23.55], [3.173, 3.758, 17.358], [7.003, 6.853, 21.74], [1.757, 10.351, 21.733], [1.606, 5.147, 17.545], [8.495, 2.867, 14.128], [5.672, 8.619, 19.922], [9.773, 5.106, 23.496], [9.986, 3.44, 19.333], [9.774, 8.602, 23.491], [8.48, 6.852, 23.123], [4.474, 3.359, 21.545], [9.727, 6.854, 21.534], [7.332, 5.103, 23.553], [3.225, 3.349, 23.129], [8.48, 10.352, 23.12], [5.891, 1.603, 22.028], [9.73, 10.354, 21.534], [3.226, 10.349, 23.126], [0.661, 10.331, 17.785], [7.236, 4.945, 18.103], [0.834, 3.144, 17.888], [4.324, 6.818, 19.337], [3.226, 6.849, 23.129], [5.892, 8.604, 22.028], [4.39, 10.323, 19.305], [0.412, 7.13, 17.734], [0.434, 5.171, 19.925], [1.839, 8.619, 18.064], [9.405, 6.439, 16.069], [8.049, 3.116, 18.916], [4.022, 0.36, 10.427], [4.247, 10.366, 15.586], [5.523, 9.082, 14.573], [0.125, 3.73, 14.069], [0.841, 1.07, 12.773], [2.965, 6.902, 17.464], [3.185, 10.046, 17.323], [3.498, 2.664, 14.083], [8.666, 8.705, 19.574], [4.877, 3.527, 16.17], [6.888, 4.634, 14.05], [4.703, 6.901, 15.75], [0.834, 5.131, 15.785], [9.176, 10.279, 16.076]]}, "structure_after_r2SCAN": {"cell_angstrom": [10.5, 10.5, 29.0], "elements": "O Si O O Si Si O O O O O Si O Si O Si O O Si O O O O Si Si O Si O Si O Si O O O Si Si O O Si O O O Si O Si O Si Si Si O O O Si Si O O O Si O O O O O O O Si O O O O O O O O O Hf Hf O O O O O O O O Hf O O O O O O O Hf O O O O O O Hf Hf O O O O Hf O Hf Hf O O O Hf Hf O O O O Hf O O O Hf O Hf O O O Hf Hf Hf O Hf O Hf O Hf Hf Hf Hf O O Hf Ca O O Mg O Ca O O O Ca O Mg Ca Ca O Ca", "tags": "1000001100100110001011011011110010101011100100010011000011100010000010102122111222221221122212122111122111111221111212211121222222222211112211111111111111111111", "positions_angstrom": [[8.445, 9.174, 9.867], [5.124, 1.172, 6.469], [5.323, 3.706, 8.807], [8.865, 1.651, 6.172], [7.66, 2.62, 6.691], [10.136, 1.412, 7.142], [7.576, 1.918, 15.773], [5.624, 0.194, 12.414], [8.237, 4.099, 6.438], [4.528, 6.225, 8.813], [1.637, 2.031, 15.113], [8.641, 9.618, 8.299], [7.549, 8.554, 5.447], [6.706, 9.842, 13.274], [7.87, 0.424, 13.688], [0.167, 6.698, 8.833], [8.772, 8.165, 7.597], [3.753, 8.69, 9.274], [2.942, 10.035, 9.649], [9.89, 0.076, 8.02], [9.744, 4.236, 10.414], [8.72, 8.782, 16.211], [0.75, 8.021, 8.037], [1.791, 0.651, 14.187], [0.84, 0.952, 11.178], [2.434, 0.303, 8.333], [7.541, 8.109, 10.763], [8.057, 6.549, 10.888], [2.672, 3.41, 11.258], [3.198, 4.398, 10.126], [5.025, 7.752, 8.858], [9.002, 6.321, 5.628], [6.173, 1.829, 10.519], [10.246, 2.674, 8.171], [7.634, 2.037, 14.144], [6.013, 2.256, 9.004], [3.338, 0.437, 13.877], [3.163, 4.462, 7.41], [10.303, 2.857, 9.816], [2.116, 4.023, 12.576], [7.349, 8.703, 12.262], [3.552, 1.296, 6.089], [1.809, 5.321, 7.107], [3.943, 2.464, 11.718], [9.44, 5.14, 6.657], [1.423, 5.681, 8.66], [2.34, 0.419, 6.723], [9.486, 5.756, 11.226], [8.935, 7.883, 5.988], [7.305, 10.165, 7.574], [1.559, 10.138, 10.561], [9.603, 5.546, 12.778], [4.047, 4.688, 8.802], [1.264, 8.144, 6.488], [5.156, 1.198, 8.107], [0.493, 4.634, 6.387], [6.125, 7.991, 9.995], [4.959, 1.205, 11.411], [9.896, 1.437, 10.542], [9.471, 5.82, 8.134], [0.996, 1.225, 6.317], [10.416, 8.448, 5.584], [0.912, 9.945, 14.74], [2.024, 6.709, 6.241], [6.22, 2.295, 5.979], [6.49, 9.203, 6.526], [7.465, 2.416, 8.295], [5.609, 8.139, 7.382], [10.47, 6.81, 10.417], [2.268, 9.375, 6.2], [1.469, 2.483, 10.423], [5.518, 10.246, 5.792], [5.223, 5.579, 23.137], [3.872, 9.022, 19.261], [7.708, 10.828, 21.369], [9.183, 3.829, 22.756], [10.362, 7.376, 19.034], [8.079, 5.668, 15.778], [5.264, 5.158, 14.578], [2.458, 3.825, 21.37], [5.226, 9.077, 23.133], [7.705, 3.83, 21.374], [10.43, 3.837, 21.169], [5.226, 2.078, 23.134], [6.292, 2.707, 13.565], [6.593, 5.579, 21.664], [5.183, 10.83, 21.176], [6.299, 7.267, 17.431], [3.798, 5.61, 19.281], [2.458, 7.325, 21.372], [2.783, 2.073, 23.184], [10.478, 2.08, 23.122], [0.907, 2.131, 19.604], [1.344, 5.576, 21.655], [4.372, 2.198, 15.776], [8.037, 9.08, 23.185], [2.782, 5.573, 23.185], [9.334, 1.192, 17.797], [3.917, 2.039, 18.77], [6.384, 2.004, 19.504], [2.774, 2.148, 17.046], [1.348, 9.074, 21.653], [5.179, 7.331, 21.178], [6.349, 5.528, 19.486], [1.262, 9.052, 19.497], [10.022, 5.621, 17.709], [7.551, 2.072, 17.792], [6.372, 3.854, 17.543], [7.677, 8.833, 17.882], [1.348, 2.075, 21.652], [8.038, 2.078, 23.184], [8.405, 7.084, 18.784], [6.642, 10.68, 17.641], [10.638, 10.835, 19.038], [4.89, 3.956, 19.06], [2.783, 9.076, 23.184], [3.713, 4.222, 17.184], [7.707, 7.328, 21.374], [2.46, 10.826, 21.367], [2.119, 5.622, 17.28], [8.919, 2.934, 13.811], [6.343, 9.018, 19.549], [10.476, 5.581, 23.13], [10.574, 3.916, 19.002], [10.478, 9.077, 23.125], [9.184, 7.327, 22.757], [5.178, 3.834, 21.179], [10.431, 7.329, 21.168], [8.036, 5.578, 23.187], [3.928, 3.824, 22.763], [9.184, 10.827, 22.754], [6.595, 2.078, 21.662], [10.434, 10.829, 21.168], [3.93, 10.824, 22.76], [1.527, 10.886, 17.564], [7.864, 5.454, 17.737], [1.352, 3.6, 17.498], [4.973, 7.218, 19.043], [3.93, 7.324, 22.763], [6.596, 9.079, 21.662], [5.09, 10.739, 18.971], [1.055, 7.635, 17.365], [1.112, 5.643, 19.516], [2.544, 9.052, 17.782], [10.05, 7.003, 15.64], [8.653, 3.668, 18.564], [4.014, 0.382, 10.432], [4.701, 10.79, 15.285], [5.895, 9.272, 14.532], [0.455, 3.921, 14.161], [1.028, 1.153, 12.716], [3.598, 7.282, 17.214], [3.991, 10.361, 17.078], [4.002, 3.302, 13.851], [9.332, 9.273, 18.963], [5.28, 3.914, 16.034], [7.457, 4.871, 13.808], [5.199, 7.204, 15.476], [1.44, 5.565, 15.483], [9.566, 10.736, 15.651]]}, "run_times": ["melt and quench of 2 cells with the learned potential PET-MAD, 64 runs (160 atoms): 1,933 to 5,438 s each on 4 vCPUs (AMD EPYC, Intel Xeon).", "r²SCAN relaxation, 127 runs (160 atoms): 93 to 488 s each on 16 vCPUs (AMD EPYC, Intel Xeon).", "HSE06 single point, 4 runs (160 atoms): 426 to 916 s each on 16 vCPUs (AMD EPYC, Intel Xeon)."]}